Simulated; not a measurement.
{"formula": "MgHg3Te4", "space_group": "P-43m", "property": "point defect", "of": {"defect": "Te vacancy"}, "method": {"name": "DD-RSH-CAM supercell at one k-point, with the atoms held where r²SCAN+rVV10 left them after a search in PBEsol, and corrected for its size", "program": "VASP 6.6.1, with our DFT code for the band gap and the permittivities, and pydefect 0.10.1 for the correction", "known_error": "Seven anion vacancies' levels were 0.2 eV from measured ones on average."}, "notes": ["Those differ slightly, which adds to the error of any difference between the runs, and can by itself fail a check.", "Only the nearest neighbours are listed, so longer bonds may be left out.", "The remaining notes are on the crystal's structure and ground state.", "The ground state's two gaps alone don't show whether spin–orbit coupling has inverted the bands.", "With spin–orbit coupling a gap in r²SCAN+rVV10 is usually too narrow, unless the bands are inverted, so it needn't be nearer the real one than the gap without."], "caution": "Some of these results are doubtful; see the notes after them.", "values": {"host_band_gap_eV": 1.01, "stable_charges": [2, 0], "further_charges_may_be_stable": true, "transition_levels": [{"charges": "+2/0", "above_valence_band_eV": 0.68, "below_conduction_band_eV": 0.33}]}, "structure": {"cell": {"a": 6.504}, "sites": [["Mg", "1a", 0, 0, 0], ["Hg", "3c", 0, 0.5, 0.5], ["Te", "4e", 0.2473, 0.2473, 0.2473]], "relaxed_in": "r²SCAN+rVV10", "starting_structure": "a calculated one, made by putting other elements into a structure from the Materials Project or the Crystallography Open Database and relaxing it with the learned potential PET-OMat"}, "ground_state": {"method": "r²SCAN+rVV10", "program": "our DFT code", "energy_above_hull_meV_per_atom": 13, "magnetic_order": "none"}, "notes_on_the_results": {"notes": ["Charges from +2 to 0 were calculated, in a supercell of 48 atoms whose images lie 11.3 Å apart. There, at one mean-value k-point, away from Γ, VASP relaxed eight defect structures with PBEsol, and then, with r²SCAN+rVV10, the best at each charge that the defect held. A relaxation stops, often at its first step in the second functional, once it is predicted to gain under 4 meV more in the first or 8 meV in the second, and that gain is counted. One that runs out of steps may have up to 50 meV left. The size correction (after Kumagai and Oba) uses a static permittivity of 16.8, from our DFT code's perturbation theory with r²SCAN. That functional gives this crystal a direct gap of only 0.40 eV, so the permittivity is a rough one, from a coarse k-mesh that avoids the points of high symmetry.", "VASP then ran DD-RSH-CAM on three of the defect's structures and on the perfect cell, with the atoms held. Those are the states that were stable in r²SCAN or might become so, and the hybrid hasn't tested any other charge. The valence-band top is the perfect cell's highest level, moved by r²SCAN's step from its k-point to the true top, and the gap of 1.0 eV is DD-RSH-CAM's by our DFT code. These values leave out spin–orbit coupling, which narrows the ground state's gap by 0.24 eV. DD-RSH-CAM's share of exact exchange falls from 100% at short range to 9% at long range, which is the inverse of the crystal's electronic permittivity, and is half way between at 0.4 Å.", "As the Fermi level rises through the gap, the defect's charge goes from +2 to 0. (+2/0) lies 0.68 eV above the valence-band top and 0.33 eV below the conduction-band bottom. It takes more than one electron at once (negative U), and there the charge +1 lies 0.32 eV higher by a hydrogen-like estimate. No negative state was found to be stable in the gap.", "Counting from the valence-band top, the study from r²SCAN+rVV10's energies, in HSE06's gap of 0.8 eV, has (+2/0) at 0.39 eV. That puts (+2/0) 0.38 eV below HSE06's conduction-band bottom.", "At a charge of +2, its nearest Mg (at first 2.79 Å away) moves about 0.65 Å outwards, and its 3 nearest Hg (at first 2.83 Å away) move about 0.7 Å outwards. At a charge of 0, one Hg atom nearby moves 1.8 Å towards the site, and then has 1 Mg at 2.79 Å and 2 Te at 3.38 Å.", "No run was made at a negative charge, since the search stops where PBEsol shows no level of the defect's own for more electrons, so such a state isn't ruled out.", "Another form of this crystal is 1 meV per atom lower, so this one may be unstable to a distortion that this supercell can't hold.", "The remaining notes are on the crystal's structure and ground state.", "In r²SCAN+rVV10, a gap as narrow as this crystal's is often half the real one, or less."]}, "run_times": {"this_property": ["Our DFT code, r²SCAN DFPT permittivity and Born charges with their ground state (8 atoms, 128 k-points, further k-points of its own for the field's response): 3.0 min on 4 vCPUs (Intel Xeon Platinum 8488C).", "Our DFT code, RPA@r²SCAN dielectric matrix at one q-point with its ground state (8 atoms, 4 k-points, 1,148 empty bands, 150 eV screening cutoff): 23 s on 16 vCPUs (AMD EPYC).", "Our DFT code, DD-RSH-CAM single point (8 atoms, 54 k-points): 50 s on 16 vCPUs (AMD EPYC).", "Our DFT code, DD-RSH-CAM's screened stand-in single point with band energies (8 atoms, 54 k-points, bands at 1 k-point): 62 s on 16 vCPUs (AMD EPYC).", "Our DFT code, r²SCAN single point, 2 runs (8 atoms): 5 s (32 k-points) and 10 s (128 k-points) on 4 vCPUs (Intel Xeon 6975P-C).", "Our DFT code, r²SCAN single point with band energies, 3 runs (8 atoms, 5×5×5 k-mesh): from 7 s (bands at 4 k-points) to 26 s (bands at 36 k-points) on 4 vCPUs, summing to 45 s.", "Our DFT code, HSE06 single point with band energies (8 atoms, 54 k-points, bands at 1 k-point): 41 s on 16 vCPUs (AMD EPYC).", "Our DFT code, r²SCAN DFPT permittivity and Born charges with their ground state (8 atoms, 32 k-points): 5.0 min on 4 vCPUs (Intel Xeon 6975P-C).", "Our DFT code, r²SCAN DFPT Γ-point phonons with their ground state (8 atoms, 32 k-points): 13 min on 4 vCPUs (Intel Xeon 6975P-C).", "pydefect, finite-size charge corrections, 10 runs: 2 to 4 s each on 4 vCPUs, summing to 26 s.", "Its runs, timed or not, include those on the perfect crystal, and the semilocal search for the defect's structures."]}}